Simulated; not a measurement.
{"formula": "Y5NiS4", "space_group": "C2/m", "property": "optical response and colour of a metal", "method": {"name": "r²SCAN", "program": "dft", "known_error": "In our tests on 21 metals, its reflectance near 633 nm missed the measured one by 4 percentage points in the median, but by 19 to 28 in copper, TiN and AuAl₂, and in an earlier test by 38 in VN."}, "notes": ["The spectrum is that of independent particles, without local fields or spin–orbit coupling. The free electrons' damping isn't calculated, but taken as 0.1 eV. The transitions between bands are smeared by 0.1 eV, and their lifetimes, which would smooth peaks and dips, are left out.", "A reflectance is a flat surface's at normal incidence, and the colour is that of its mirror reflection in daylight. They and ε are means over polarisations. The film is free-standing and has that mean ε, and the sunlight is AM1.5G. The sphere is far smaller than the wavelength, and a value for a range is a mean over photon energy.", "The lowest plasmon is taken as the first energy at which ε₁ rises through zero with an ε₂ under 2, or under 5 if that zero is sharp. The strongest peak of energy loss can lie far higher. Over 8 eV ε₁ often grazes zero, so the plasmon can be many eV wide, and another zero could have counted. Its energy hasn't been tested against measurement."], "values": {"unscreened_plasma_energy_of_free_electrons_eV": 2.53, "least_unscreened_plasma_energy_over_polarisations_eV": 1.79, "polarisation_of_plasmon_and_onset": "in the direction in which the crystal conducts best", "lowest_plasmon_eV": 17.05, "interband_onset_eV": null, "reflectance_percent": {"450 nm": 26, "550 nm": 35, "633 nm": 45, "650 nm": 46}, "permittivity_at_633_nm": {"ε1": -1.8, "ε2": 7.8}, "interband_ε2": {"0.5 eV": 62, "0.75 eV": 38, "1 eV": 23, "1.25 eV": 16, "1.5 eV": 11, "2 eV": 7.5, "3 eV": 5.4, "5 eV": 5.5}, "plasmonic_quality_−ε1/ε2_at_633_nm": 0.23, "colour_CIELAB": {"L*": 67, "a*": 6, "b*": 14, "C*": 15}, "sunlight_absorbed_by_an_opaque_piece_percent": 51, "daylight_through_a_10_nm_film_percent": 54, "width_of_hyperbolic_range_eV": 0.0, "absorption_of_a_small_sphere_in_water_um2_per_um3": {"400 to 700 nm": 28, "700 to 1350 nm": 11}, "mean_interband_ε2_from_800_to_2500_nm": 28}, "structure": {"cell": {"a": 13.22, "b": 3.853, "c": 9.738, "beta": 119.99}, "sites": [["Y", "2a", 0, 0, 0], ["Y", "4i", 0.1946, 0, 0.7914], ["Y", "4i", 0.4057, 0, 0.5945], ["Ni", "2c", 0, 0, 0.5], ["S", "4i", 0.196, 0, 0.2976], ["S", "4i", 0.396, 0, 0.0904]], "relaxed_in": "r²SCAN", "starting_structure": "a calculated one from the Alexandria database"}, "ground_state": {"method": "r²SCAN", "program": "dft", "energy_above_hull_meV_per_atom": 22, "magnetic_order": "none"}, "notes_on_the_results": {"notes": ["The free electrons' plasma energy is 2.53 eV (2.8 at 27° from a, 2.8 along b and 1.8 at 57° from c). The plasmon is given for light polarised in the direction in which the crystal conducts best. That polarisation's ε₁ first rises through zero at 2.32 eV, but with an ε₂ of 4.8 that is too damped to count as a plasmon. With such a loss a zero counts only if its width is under a fifth of its energy, and this one's width is 1.62 eV. The lowest zero that is sharp, or has little loss, is the plasmon at 17.05 eV.", "Up to 8 eV, the mean ε₂ of the transitions between bands has a local peak of 6.7 at 6.3 eV. For light polarised in the direction in which the crystal conducts best, the ε₂ of the transitions between bands is already over 1 at 0.3 eV, the lowest energy that is looked at, so no onset is given. A clear window, in which it stays under 1 just above the plasmon, is looked for only where the plasmon lies under 5 eV.", "At 633 nm, depending on the polarisation, the reflectance runs from 43 to 48%, a contrast of 5 points.", "Between 0.5 and 5 eV, a small sphere of it in water absorbs with its most prominent peak at 3.28 eV, where its cross-section for each volume is 32 μm² per μm³ and ε is 1.1 + 4.8i for the polarisation that absorbs most. The sphere's plasmon needs ε₁ near −3.5 and a small ε₂.", "From 0.3 eV, the lowest energy that is looked at, to 0.69 eV, ε₁ is negative for one polarisation and positive for another, and that is the widest of several such stretches. But to count as hyperbolic it has to be larger in size than ε₂ in both, and no such range is 0.05 eV wide. Within that stretch it comes nearest at 0.46 eV, where ε is −31 + 83i along b and 15 + 56i at 56° from c."]}, "run_times": {"this_property": ["r²SCAN single point with independent-particle optics (10 atoms, 288 k-points, 141 bands, k·p interpolation between the k-points): 61 s on 16 vCPUs (AMD EPYC)."]}}